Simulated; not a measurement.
{"formula": "C16H12CdO5", "space_group": "P2/c", "property": "band gap", "method": {"name": "HSE06, without phonons or spin–orbit coupling, but for the values that name the coupling", "program": "dft", "known_error": "In our tests on 150 semiconductors to which it gave 1 to 4 eV, HSE06 missed the measured gap by 0.3 eV on average, and was up to about 1 eV too narrow in ionic ones."}, "notes": ["Coordinates of k are in the reciprocal axes of the conventional cell."], "caution": "The crystal's structure or ground state is in some doubt; see the notes after the results.", "structure": {"cell": {"a": 15.122, "b": 6.395, "c": 6.796, "beta": 91.79}, "sites": [["Cd", "2e", 0, 0.164, 0.25], ["H", "4g", 0.0363, 0.3936, 0.6724], ["H", "4g", 0.1813, 0.4461, 0.4641], ["H", "4g", 0.2966, 0.1292, 0.1688], ["H", "4g", 0.3288, 0.4035, 0.9265], ["H", "4g", 0.4462, 0.0217, 0.634], ["H", "4g", 0.4594, 0.2861, 0.9527], ["C", "4g", 0.1413, 0.0538, 0.5921], ["C", "4g", 0.2297, 0.1484, 0.5692], ["C", "4g", 0.2395, 0.3538, 0.5019], ["C", "4g", 0.3048, 0.0292, 0.6159], ["C", "4g", 0.3229, 0.4381, 0.4813], ["C", "4g", 0.388, 0.1142, 0.5957], ["C", "4g", 0.3992, 0.3202, 0.5292], ["C", "4g", 0.4886, 0.4005, 0.5184], ["O", "2e", 0, 0.5125, 0.25], ["O", "4g", 0.0714, 0.1644, 0.5658], ["O", "4g", 0.1369, 0.1359, 0.1418]], "relaxed_in": "r²SCAN+rVV10", "starting_structure": "a measured one from the Crystallography Open Database"}, "values": {"band_gap_eV": 2.52, "gap_type": "indirect", "valence_top_at": "zone-boundary point k = (0.5, 0, 0)", "conduction_bottom_at": "zone-boundary point k = (0.5, 0.5, 0)", "least_direct_gap_eV": 2.67, "least_direct_gap_at": "zone-boundary point k = (0.5, 0.5, 0)", "band_gap_with_spin_orbit_eV": 2.52}, "ground_state": {"method": "r²SCAN+rVV10", "program": "dft", "energy_above_hull_meV_per_atom": 156, "band_gap_eV": 1.94, "magnetic_order": "none"}, "notes_on_the_results": {"notes": ["Spin–orbit coupling doesn't change the gap in r²SCAN on this structure, and so is taken not to change HSE06's.", "The remaining notes are on the crystal's structure and ground state.", "Its volume ends 6% smaller than in the measured structure from which it began."]}, "run_times": {"this_property": ["HSE06 single point with band energies (68 atoms, 18 k-points, bands at 6 k-points): 31 s on 32 vCPUs (AMD EPYC).", "r²SCAN single point, 2 runs (68 atoms): 9 s (18 k-points) and 19 s (60 k-points) on 16 vCPUs (AMD EPYC).", "r²SCAN single point with band energies, 3 runs (68 atoms, 18 k-points): from 14 s (bands at 9 k-points) to 21 s (bands at 45 k-points) on 16 vCPUs (AMD EPYC), summing to 54 s.", "r²SCAN+SOC single point with band energies (68 atoms, 18 k-points, with a search for the band edges over many further k-points): 33 s on 16 vCPUs (AMD EPYC).", "Together these used 47 vCPU-minutes.", "Of these, the runs added for a study of the band edges with spin–orbit coupling (methods run: r²SCAN, r²SCAN+SOC) used 31 vCPU-minutes.", "A calculation may also rest on runs that weren't added for it."]}}